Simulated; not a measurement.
{"formula": "EuPd2Si2", "space_group": "I4/mmm", "property": "relaxed structure and ground state", "method": {"name": "r²SCAN+D3", "program": "dft", "in_general": "The crystal is relaxed with density functional theory in a plane-wave PAW code, using r²SCAN+D3, with spin. That is r²SCAN, a meta-GGA functional, with the D3(BJ) correction for dispersion forces. DFT starts from a learned potential's guess (PET-MAD or PET-OMat) where that lies near the starting structure, and from the starting structure too where the guess goes far. A few collinear magnetic orders are tried wherever a moment survives, and the relaxation keeps the starting symmetry unless such an order lowers it. All this is at 0 K, for perfectly ordered crystals, without zero-point energy, spin–orbit coupling or a Hubbard U. D3 adds an attraction between pairs of atoms, whose strength goes by their elements and their numbers of neighbours. It is used with Becke–Johnson damping and without its three-body term. D4 has one, but its pair terms differ too, since they depend on charges and have other fitted numbers. In the binding between layers, chains or molecules, that difference outweighed the triples in about half of 38 crystals that we compared. For some elements the pairs' strength can change abruptly with the number of neighbours, which put steps of up to 75 meV per atom in the energies of their measured crystals as we scaled the cells. Such steps turned up with Cr, Mn, Fe, Co, Ni, Ge, Mo, Tc, Ru, Pd, In, Sn, W, Re, Tl and Pb, though seldom with some of them.", "caveats": ["r²SCAN puts Eu's filled 4f levels too high, which narrows the gap of a compound of divalent Eu or closes it, and its volume can be 5% too small. It also binds trivalent Eu too weakly, by about 0.6 eV for each Eu atom beyond its usual error, in our test against measurement."]}, "notes": ["r²SCAN puts Eu's filled 4f levels too high, which narrows the gap of a compound of divalent Eu or closes it, and its volume can be 5% too small. It also binds trivalent Eu too weakly, by about 0.6 eV for each Eu atom beyond its usual error, in our test against measurement.", "The dispersion term of r²SCAN+D3 can change abruptly with an atom's number of neighbours. As we scaled measured crystals' cells, this put steps of up to 2 meV per atom in the energies of some with Pd. We didn't check this crystal or its elements' references for such a step. One could make its cell and energy wrong."], "structure": {"cell": {"a": 4.197, "c": 9.907}, "sites": [["Eu", "2a", 0, 0, 0], ["Pd", "4d", 0, 0.5, 0.25], ["Si", "4e", 0, 0, 0.3794]], "relaxed_in": "r²SCAN+D3", "starting_structure": "a calculated one from the Materials Project", "before_relaxation": {"space_group": "I4/mmm", "cell": {"a": 4.237, "c": 9.953}, "sites": [["Eu", "2a", 0, 0, 0], ["Pd", "4d", 0, 0.5, 0.25], ["Si", "4e", 0, 0, 0.3785]]}}, "values": {"volume_Å3_per_atom": 17.45, "density_g_per_cm3": 8.01, "formation_energy_eV_per_atom": -0.873, "band_gap_eV": 0.0, "magnetic_order": "antiferromagnetic", "net_spin_moment_μB_per_formula_unit": 0.0, "largest_atomic_spin_moment_μB": 6.7}, "notes_on_the_results": {"notes": ["Relaxed EuPd₂Si₂: space group I4/mmm, 5 atoms in the primitive cell, 17.45 Å³ per atom, 8.01 g/cm³", "Neighbours: Eu has 8 Si at 3.20 Å and 8 Pd at 3.25 Å [2 more Si at 3.76 Å]. Pd has 4 Si at 2.46 Å, 4 Pd at 2.97 Å and 4 Eu at 3.25 Å. Si has 1 Si at 2.39 Å, 4 Pd at 2.46 Å and 4 Eu at 3.20 Å [1 more Eu at 3.76 Å].", "Formation energy: −0.873 eV per atom, from distorted bcc Eu (space group Cmme, antiferromagnetic in r²SCAN+D3), fcc Pd (space group Fm-3m, ferromagnetic in r²SCAN+D3, unlike the real metal; the moments lower it by about 10 meV per atom) and Si (space group Fd-3m).", "Magnetism: antiferromagnetic, with no net moment. Spins are parallel out to 4.20 Å, and opposed in all of the Eu–Eu pairs at 5.77 Å and in none at 5.93 Å. The spins form alternating (001) layers, 5.0 Å apart. The moments within atomic spheres, whose radii are about 0.4 of each atom's shortest bond and so grow with it, are Eu ±6.70 μB.", "This is the lowest state found from four collinear starts. On the structure relaxed from parallel spins, rougher runs with fewer k-points give the states these energies in meV per Eu, by the share of Eu–Eu pairs that are opposed: this order (none at 4.21 Å and all at 5.76 Å), −18.6; all at 4.21 Å and half at 5.76 Å, −16.3; half at 4.21 Å and half at 5.76 Å, −7.7; parallel, 0. With each relaxed and with the full k-points, this state lies 19.8 meV per Eu below parallel spins.", "Band gap (r²SCAN+D3): none, so it is a metal. The density of states at the Fermi level, averaged over about 0.1 eV, is 0.76 per eV per atom."]}, "run_times": {"this_calculation": ["r²SCAN+D3 single point, 9 runs (spin-polarised): from 8 s (5 atoms, 432 k-points, light settings) to 29 s (10 atoms, 486 k-points) on 4 vCPUs (AMD EPYC), summing to 2.1 min.", "r²SCAN+D3 single point (10 atoms, 256 k-points, spin-polarised, light settings): 17 s on 16 vCPUs (Intel Xeon).", "r²SCAN+D3 relaxation, 2 runs (spin-polarised, 5 steps): 12 s (10 atoms, 486 k-points) and 21 s (5 atoms, 512 k-points) on 16 vCPUs.", "r²SCAN+D3 single point with band energies (10 atoms, 486 k-points, bands at 126 k-points, spin-polarised): 17 s on 16 vCPUs (AMD EPYC).", "s-dftd3, D3 dispersion energies at several volumes (5 atoms): 1 s on 4 vCPUs (AMD EPYC).", "Together these used 26 vCPU-minutes."]}}